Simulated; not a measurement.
{"formula": "Li3Bi2ScS6", "space_group": "C2/m", "property": "refractive index and optical absorption", "method": {"name": "r²SCAN with spin–orbit coupling, by independent particles, with the shift that would give HSE06's gap without the coupling, and without excitons, local fields or phonons", "program": "dft", "known_error": "In our tests it missed 15 measured gaps of compounds of Tl, Pb or Bi by 0.4 eV on average, mostly too low, and eight refractive indices were 4% too high."}, "notes": ["Each transition is smeared by 0.1 eV, which limits how well an onset is placed.", "The remaining notes are on the crystal's structure and ground state.", "Without spin–orbit coupling, the gap in r²SCAN of a compound of Pb, Bi or Po can be far wider than the real one, as it is in PbTe and Bi₂Te₃.", "With spin–orbit coupling a gap in r²SCAN is usually too narrow, so it needn't be nearer the real one than the gap without."], "structure": {"cell": {"a": 6.746, "b": 11.701, "c": 6.603, "beta": 109.94}, "sites": [["Li", "2a", 0, 0, 0], ["Li", "4g", 0, 0.334, 0], ["Bi", "4h", 0, 0.1666, 0.5], ["Sc", "2d", 0, 0.5, 0.5], ["S", "4i", 0.2702, 0, 0.7489], ["S", "8j", 0.2409, 0.3437, 0.7528]], "relaxed_in": "r²SCAN", "starting_structure": "a calculated one from the Alexandria database"}, "values": {"refractive_index_at_long_wavelengths": 2.95, "electronic_permittivity": 8.69, "refractive_index_at_589_nm": 3.49, "refractive_index_at_589_nm_by_polarisation": {"perpendicular to the ab plane": 3.12, "along b": 3.66, "along a": 3.67}, "birefringence_at_long_wavelengths": 0.27, "birefringence_at_589_nm": 0.545, "abbe_number": null, "onset_of_direct_absorption_at_1_per_μm_eV": 2.26, "onset_above_band_gap_eV": 0.46, "onset_of_direct_absorption_at_10_per_μm_eV": 2.42, "direct_absorption_at_589_nm_per_μm": 0, "efficiency_of_an_ideal_solar_cell_0.5_μm_thick_by_direct_absorption_percent": 12.9}, "ground_state": {"method": "r²SCAN", "program": "dft", "energy_above_hull_meV_per_atom": 15, "magnetic_order": "none"}, "notes_on_the_results": {"notes": ["Every transition is moved up by 0.37 eV, which without the coupling would make the least direct gap 2.79 eV, as in HSE06. The coupling narrows r²SCAN's least direct gap by 0.54 eV, to 1.89 eV, which the shift makes 2.26 eV. It narrows r²SCAN's band gap by 0.57 eV, and the same change turns the 2.37 eV in HSE06 into 1.80 eV.", "The polarisations' onsets lie close together: their spread, from where one reaches 1 per μm to where all do, is 0.04 eV.", "Up to 9 eV, the mean ε₂, smoothed by 0.1 eV, has peaks of 6.9 at 2.7 eV, 13 at 3.6 eV and 13 at 5.7 eV.", "The mean index rises by 0.6139 from 656 to 486 nm, for an Abbe number of 4.1, which doesn't count, since the crystal absorbs at or near those wavelengths.", "Sunlight (AM1.5G) offers 19.6 mA/cm² above the band gap of 1.80 eV, of which a film 500 nm thick on a mirror, with no reflection at its front, absorbs 9.4 by direct transitions. With only the radiative loss of a perfect absorber with that gap, a film's efficiency would be 12.9%. With so indirect a gap a real film also absorbs with a phonon's help, as silicon does, and could be far more efficient.", "Without the coupling, by the same functional and shift, absorption would reach 1 per μm at 2.95 eV, which is 0.58 eV above its band gap of 2.37 eV; the spread between polarisations would be 0.20 eV; the index at 589 nm would be 3.12; a film's efficiency would be 4.3%."]}, "run_times": {"this_property": ["r²SCAN single point (12 atoms, 36 k-points): 5 s on 4 vCPUs (AMD EPYC).", "HSE06 single point with band energies (12 atoms, 36 k-points, bands at 4 k-points): 9 s on 16 vCPUs (AMD EPYC).", "r²SCAN+SOC single point with band energies (12 atoms, 36 k-points, with a search for the band edges over many further k-points): 18 s on 16 vCPUs (AMD EPYC).", "r²SCAN+SOC single point with independent-particle optics (12 atoms, 4×4×4 k-mesh, 12×12×12 k-mesh for the optics, 192 bands): 7.8 min on 16 vCPUs (Intel Xeon).", "r²SCAN single point with independent-particle optics (12 atoms, 4×4×4 k-mesh, 12×12×12 k-mesh for the optics, 96 bands): 53 s on 16 vCPUs (Intel Xeon).", "r²SCAN single point with independent-particle optics (12 atoms, 80 k-points, 96 bands, k·p interpolation between the k-points): 40 s on 4 vCPUs (AMD EPYC).", "Together these used 2.5 vCPU-hours."]}}